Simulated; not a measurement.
{"formula": "MnAu4Zn", "space_group": "C2/m", "property": "magnetic ground state among collinear orders", "method": {"name": "r²SCAN", "program": "dft", "known_error": "On metals of V to Ni other than oxides and halides in our tests, it told rightly whether a magnet has a net moment or is an antiferromagnet in 82 of 96, made strong magnets' net moments 14% too large on average, and gave moments to 13 of 22 that have no magnetic order. Its competing phases and elements may have used any of our builds. Put on one zero, their energies agreed within 0.13 meV per atom in nine of ten, but about one magnetic run in fifty ended in another state."}, "notes": ["The moments are spins alone, and a site's is that within a sphere whose radius is about 0.4 of its atom's shortest bond.", "The values with spin–orbit coupling rest on a further run, with no atom moved and the spins started along c. All the others leave it out.", "Plain r²SCAN's moments in the antiferromagnetic metals that we tested were about right where the measured ones are large, but 1 to 2 μB too high where those are about 2 μB or less. Plain r²SCAN also gives moments, small or large, to many metals that have no magnetic order."], "caution": "Some of these results are doubtful; see the notes after them.", "values": {"magnetic_order": "antiferromagnetic", "kind_of_order_is_decided_in_this_method": true, "net_moment_μB_per_formula_unit": 0.0, "site_moments_μB": {"Mn": [4.15, -4.15]}, "with_spin_orbit": {"sizes_of_spin_moments_μB": {"Mn": 4.14}}, "without_it_on_the_same_k_points": {"sizes_of_spin_moments_μB": {"Mn": 4.15}}, "list_of_orders": [{"order": "the ground state's order (spins opposed in half of the Mn–Mn pairs at 4.67 Å and 1/4 at 5.13 Å)", "energy_meV_per_magnetic_atom": -11.6}, {"order": "parallel spins", "energy_meV_per_magnetic_atom": 0}, {"order": "spins opposed in half of the Mn–Mn pairs at 4.67 Å and none at 5.13 Å", "energy_meV_per_magnetic_atom": 9.5}, {"order": "spins opposed in half of the Mn–Mn pairs at 4.67 Å and all at 5.13 Å", "energy_meV_per_magnetic_atom": 17.2}, {"order": "spins opposed in all of the Mn–Mn pairs at 4.67 Å and half at 5.13 Å", "energy_meV_per_magnetic_atom": 49}]}, "structure": {"cell": {"a": 4.687, "b": 9.095, "c": 4.679, "beta": 95.37}, "sites": [["Mn", "2a", 0, 0, 0], ["Au", "4g", 0, 0.3425, 0], ["Au", "4h", 0, 0.1571, 0.5], ["Zn", "2d", 0, 0.5, 0.5]], "relaxed_in": "r²SCAN", "starting_structure": "a calculated one from the Alexandria database"}, "ground_state": {"method": "r²SCAN", "program": "dft", "energy_above_hull_meV_per_atom": 21}, "notes_on_the_results": {"notes": ["By their coarse meshes of k-points, the list's energies can be several meV off.", "Spins are opposed in half of the Mn–Mn pairs at 4.68 Å and in 1/4 at 5.12 Å. The spins form (111) layers 3.0 Å apart, two up and two down.", "This is the lowest state found from eight collinear starts. The list's distances and energies, per Mn, are from rougher runs with fewer k-points, on the structure relaxed from parallel spins. With the two compared states relaxed and with the full k-points, this state lies 14.7 meV per Mn below parallel spins. The list leaves out further states, from +18.3 up.", "By our own fit to the orders' energies, the couplings compete. So a non-collinear order, which this search leaves out, is likely to be lower.", "In its magnetic order, a distortion shifts atoms by up to 0.03 Å, which is averaged out in the structure that is given."]}}